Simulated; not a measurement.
{"formula": "PuTi2O6", "space_group": "C2/m", "property": "magnetic ground state among collinear orders", "method": {"name": "r²SCAN+U (U = 1 eV on Pu and 1.4 eV on Ti)", "program": "dft", "known_error": "Our tests don't give its error for the magnetic order of a compound of Np or Pu, and it can choose the wrong order, or give one to a crystal that really has none."}, "notes": ["The moments are spins alone, and a site's is that within a sphere whose radius is about 0.4 of its atom's shortest bond.", "The values with spin–orbit coupling rest on a further run, with no atom moved and the spins started along c. All the others leave it out. A small change in an actinide's spin doesn't show that the coupling matters little.", "The moments on plutonium are the spins alone, without the orbital moment, which opposes the spin and is usually as large or larger. The real moments on plutonium, and their order, may be quite different, or they may vanish."], "caution": "Some of these results are doubtful; see the notes after them.", "values": {"magnetic_order": "ferromagnetic", "kind_of_order_is_decided_in_this_method": false, "net_moment_μB_per_formula_unit": 4.0, "magnetisation_T": 0.42, "site_moments_μB": {"Pu": 3.6}, "with_spin_orbit": {"sizes_of_spin_moments_μB": {"Pu": 3.44}, "net_spin_moment_μB_per_formula_unit": 3.86}, "without_it_on_the_same_k_points": {"sizes_of_spin_moments_μB": {"Pu": 3.6}, "net_spin_moment_μB_per_formula_unit": 4.0}, "list_of_orders": [{"order": "parallel spins", "energy_meV_per_magnetic_atom": 0}, {"order": "spins opposed in none of the Pu–Pu pairs at 3.76 Å, none at 5.28 Å and all at 6.49 Å", "energy_meV_per_magnetic_atom": 0.4}, {"order": "spins opposed in none of the Pu–Pu pairs at 3.76 Å, all at 5.28 Å and all at 6.49 Å", "energy_meV_per_magnetic_atom": 0.5}, {"order": "spins opposed in none of the Pu–Pu pairs at 3.76 Å, all at 5.28 Å and none at 6.49 Å", "energy_meV_per_magnetic_atom": 0.6}, {"order": "spins opposed in all of the Pu–Pu pairs at 3.76 Å, half at 5.28 Å and half at 6.49 Å", "energy_meV_per_magnetic_atom": 3.3}]}, "structure": {"cell": {"a": 9.864, "b": 3.757, "c": 6.926, "beta": 119.6}, "sites": [["Pu", "2a", 0, 0, 0], ["Ti", "4i", 0.1771, 0, 0.6111], ["O", "4i", 0.0235, 0, 0.6921], ["O", "4i", 0.2758, 0, 0.4], ["O", "4i", 0.3509, 0, 0.8986]], "relaxed_in": "r²SCAN+U (U = 1 eV on Pu and 1.4 eV on Ti)", "starting_structure": "a calculated one from the Open Quantum Materials Database"}, "ground_state": {"method": "r²SCAN+U", "program": "dft", "energy_above_hull_meV_per_atom": 2}, "notes_on_the_results": {"notes": ["By their coarse meshes of k-points, the list's energies can be several meV off.", "Learned potentials relaxed some other structures of this formula and put them higher, and DFT didn't calculate them, so one may still be lower.", "The magnetic order is undecided, since the lowest states are too close to rank with confidence. One of them has opposed spins and no net moment, and the values are for another.", "This is the lowest state found from eight collinear starts. The list's distances and energies, per Pu, are from rougher runs with fewer k-points, on the structure relaxed from parallel spins. With the full k-points, and relaxed only where that promised a gain, the best other state lies 0.3 meV per Pu higher. The gap depends on the order: in r²SCAN+U and on the same k-points, another state, with opposed spins and no net moment, has a gap that is 0.30 eV wider. The list leaves out further states, from +1.8 up.", "The electrons with a U may settle in several states, and this is the lowest that a search found in this cell."]}}